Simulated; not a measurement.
{"formula": "Y2CrPt3Ge4", "space_group": "P-4m2", "property": "Bader charges", "method": {"name": "r²SCAN, with Bader's analysis of the density", "program": "our DFT code", "known_error": "In our tests on over 100 crystals, our DFT code's and VASP's mean charges of an element differed by 0.01 e in the median, and by about 0.3 e at most, in perchlorates, where our DFT code's match a calculation with all the electrons."}, "notes": ["Sites are numbered by element in the order of the structure's list, and are given only where an element's atoms differ by 0.05 e or more.", "A Bader charge is not an oxidation state: in a salt it's usually smaller, and in an alloy it also counts how the atoms share the space.", "Our own script averages the atoms' charges, and gives any maximum of the density on a bond between two like atoms of a non-metal or metalloid to those atoms.", "Electrons between the atoms, as in an electride, count as an atom's unless the density has a maximum there.", "The values leave out spin–orbit coupling.", "The remaining notes are on the crystal's structure and ground state.", "r²SCAN can give a metal moments that are too large, or that the real one lacks, and can choose the wrong order."], "structure": {"cell": {"a": 4.105, "c": 10.85}, "sites": [["Y", "2g", 0, 0.5, 0.2447], ["Cr", "1a", 0, 0, 0], ["Pt", "1b", 0.5, 0.5, 0], ["Pt", "2g", 0, 0.5, 0.6356], ["Ge", "1c", 0.5, 0.5, 0.5], ["Ge", "1d", 0, 0, 0.5], ["Ge", "2g", 0, 0.5, 0.8611]], "relaxed_in": "r²SCAN", "starting_structure": "a calculated one from the Alexandria database"}, "values": {"mean_charges_e": {"Y": 1.81, "Cr": 0.72, "Pt": -1.41, "Ge": -0.03}, "charges_of_unlike_sites_e": {"Pt1": -1.33, "Pt2": -1.45, "Ge1": 0.37, "Ge2": 0.37, "Ge3": -0.42}, "mean_basin_volumes_Å3": {"Y": 15.5, "Cr": 12.7, "Pt": 23.9, "Ge": 16.8}}, "ground_state": {"method": "r²SCAN", "program": "our DFT code", "energy_above_hull_meV_per_atom": 0, "magnetic_order": "antiferromagnetic"}, "run_times": {"this_property": ["Our DFT code, r²SCAN single point with Bader charges (20 atoms, 288 k-points, spin-polarised): 55 s on 16 vCPUs (AMD EPYC)."]}}